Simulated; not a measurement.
{"formula": "SrMgZnIn2", "space_group": "I4mm", "property": "optical response and colour of a metal", "method": {"name": "r²SCAN", "program": "dft", "known_error": "In our tests on 21 metals, its reflectance near 633 nm missed the measured one by 4 percentage points in the median, but by 19 to 28 in copper, TiN and AuAl₂, and in an earlier test by 38 in VN."}, "notes": ["The spectrum is that of independent particles, without local fields or spin–orbit coupling. The free electrons' damping isn't calculated, but taken as 0.1 eV. The transitions between bands are smeared by 0.1 eV, and their lifetimes, which would smooth peaks and dips, are left out.", "A reflectance is a flat surface's at normal incidence, and the colour is that of its mirror reflection in daylight. They and ε are means over polarisations. The film is free-standing and has that mean ε, and the sunlight is AM1.5G. The sphere is far smaller than the wavelength, and a value for a range is a mean over photon energy. The dip is the lowest clear local minimum from 390 to 750 nm, and its place is only rough.", "The lowest plasmon is taken as the first energy at which ε₁ rises through zero with an ε₂ under 2, or under 5 if that zero is sharp. The strongest peak of energy loss can lie far higher. Over 8 eV ε₁ often grazes zero, so the plasmon can be many eV wide, and another zero could have counted. Its energy hasn't been tested against measurement."], "values": {"unscreened_plasma_energy_of_free_electrons_eV": 5.84, "least_unscreened_plasma_energy_over_polarisations_eV": 5.09, "polarisation_of_plasmon_and_onset": "across c", "lowest_plasmon_eV": 10.96, "interband_onset_eV": null, "reflectance_percent": {"450 nm": 62, "550 nm": 60, "633 nm": 58, "650 nm": 60}, "permittivity_at_633_nm": {"ε1": -4.7, "ε2": 17}, "dip_in_reflectance": {"wavelength_nm": 610, "reflectance_percent": 57}, "interband_ε2": {"0.5 eV": 37, "0.75 eV": 25, "1 eV": 22, "1.25 eV": 22, "1.5 eV": 24, "2 eV": 16, "3 eV": 13, "5 eV": 3.1}, "plasmonic_quality_−ε1/ε2_at_633_nm": 0.28, "colour_CIELAB": {"L*": 81, "a*": 0, "b*": -3, "C*": 3}, "sunlight_absorbed_by_an_opaque_piece_percent": 34, "daylight_through_a_10_nm_film_percent": 23, "width_of_hyperbolic_range_eV": 0.0, "absorption_of_a_small_sphere_in_water_um2_per_um3": {"400 to 700 nm": 14, "700 to 1350 nm": 6.0}, "mean_interband_ε2_from_800_to_2500_nm": 25}, "structure": {"cell": {"a": 4.581, "c": 12.257}, "sites": [["Sr", "2a", 0, 0, 0], ["Mg", "2a", 0, 0, 0.3848], ["Zn", "2a", 0, 0, 0.601], ["In", "4b", 0, 0.5, 0.2346]], "relaxed_in": "r²SCAN", "starting_structure": "a calculated one from the Open Quantum Materials Database"}, "ground_state": {"method": "r²SCAN", "program": "dft", "energy_above_hull_meV_per_atom": 102, "magnetic_order": "none"}, "notes_on_the_results": {"notes": ["The free electrons' plasma energy is 5.84 eV (6.2 across c and 5.1 along c). The plasmon is given for light polarised across c, where the crystal conducts best. With the transitions between bands, the lowest plasmon lies at 10.96 eV, where that polarisation's ε₁ rises through zero and ε₂, with the free electrons' part, is 0.24.", "For light polarised across c, the ε₂ of the transitions between bands is already over 1 at 0.3 eV, the lowest energy that is looked at, so no onset is given. A clear window, in which it stays under 1 just above the plasmon, is looked for only where the plasmon lies under 5 eV.", "At 633 nm, by axis, ε is −9.6 + 16i across c and 5.2 + 17i along c. Depending on the polarisation, it reflects 64% across c and 46% along c, a contrast of 18 points.", "Between 0.5 and 5 eV, a small sphere of it in water absorbs with its most prominent peak at 1.40 eV, where its cross-section for each volume is 8.6 μm² per μm³ and ε is −2.9 + 8.6i for the polarisation that absorbs most. By 5 eV that cross-section has risen further, to 151. The sphere's plasmon needs ε₁ near −3.5 and a small ε₂.", "From 1.48 eV to 2.73 eV, ε₁ is negative for one polarisation and positive for another. But to count as hyperbolic it has to be larger in size than ε₂ in both, and no such range is 0.05 eV wide. Within that stretch it comes nearest at 1.73 eV, where ε is −17 + 21i across c and 5.0 + 13i along c."]}, "run_times": {"this_property": ["r²SCAN single point with independent-particle optics (5 atoms, 512 k-points, 71 bands, k·p interpolation between the k-points): 68 s on 4 vCPUs (Intel Xeon)."]}}